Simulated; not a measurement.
{"formula": "Ge3Si13", "space_group": "P1", "property": "point defect", "of": {"defect": "Si vacancy", "site": ["Si", "1a", 0.4962, 0.5636, 0.8082]}, "method": {"name": "r²SCAN supercell at one k-point, searched from several starting structures in PBEsol, corrected for its size, and set against HSE06's band edges", "program": "VASP 6.6.1, with our DFT code for the band edges and the permittivity, and pydefect 0.10.1 for the correction"}, "notes": ["Charges from +2 to −4 were calculated, in a supercell of 64 atoms whose images lie 10.3 Å apart. There, at one mean-value k-point, away from Γ, VASP relaxed 26 defect structures with PBEsol, and then, with r²SCAN, the best at each charge that the defect held. A relaxation stops, often at its first step in the second functional, once it is predicted to gain under 4 meV more in the first or 8 meV in the second, and that gain is counted. One that runs out of steps may have up to 50 meV left. The size correction (after Kumagai and Oba) uses a static permittivity of 12.2. Of three sites it is on the one that is lowest at a charge of 0, by 0.19 and 0.41 eV in PBEsol. Its other charges were started only there, and on another site its levels may differ. Of the 26 sites that Si has, only three were calculated."], "caution": "Some of these results are doubtful; see the notes after them.", "structure": {"cell": {"a": 6.714, "b": 10.254, "c": 10.255, "alpha": 81.78, "beta": 70.9, "gamma": 83.74}, "sites": [["Ge", "1a", 0, 0, 0], ["Ge", "1a", 0.0008, 0.3736, 0.8759], ["Ge", "1a", 0.3724, 0.6059, 0.046], ["Ge", "1a", 0.5001, 0.8155, 0.062], ["Ge", "1a", 0.8728, 0.6735, 0.3581], ["Ge", "1a", 0.8739, 0.5506, 0.7305], ["Si", "1a", 0.0004, 0.2499, 0.2506], ["Si", "1a", -0.0003, 0.8787, 0.3754], ["Si", "1a", 0.0002, 0.755, 0.7478], ["Si", "1a", 0.0025, 0.498, 0.4966], ["Si", "1a", 0.3723, 0.8614, 0.2995], ["Si", "1a", 0.3725, 0.7369, 0.6708], ["Si", "1a", 0.3736, 0.1109, 0.5464], ["Si", "1a", 0.3746, 0.2329, 0.1717], ["Si", "1a", 0.3747, 0.4839, 0.4215], ["Si", "1a", 0.378, 0.9884, 0.9176], ["Si", "1a", 0.3794, 0.3597, 0.7941], ["Si", "1a", 0.4931, 0.6882, 0.4384], ["Si", "1a", 0.4962, 0.5636, 0.8082], ["Si", "1a", 0.499, 0.0631, 0.3134], ["Si", "1a", 0.5004, 0.1896, 0.9363], ["Si", "1a", 0.5008, 0.3127, 0.5613], ["Si", "1a", 0.5001, 0.4338, 0.1894], ["Si", "1a", 0.5002, 0.9393, 0.6854], ["Si", "1a", 0.8718, 0.1713, 0.857], ["Si", "1a", 0.8725, 0.0487, 0.2369], ["Si", "1a", 0.8722, 0.4203, 0.1126], ["Si", "1a", 0.8748, 0.2968, 0.4835], ["Si", "1a", 0.8739, 0.9249, 0.6084], ["Si", "1a", 0.8776, 0.7947, 0.982], ["Si", "1a", 0.9948, 0.6234, 0.1228], ["Si", "1a", 0.9994, 0.1264, 0.6239]], "relaxed_in": "r²SCAN", "starting_structure": "a calculated one from the Open Quantum Materials Database"}, "values": {"host_band_gap_eV": 1.1, "stable_charges": [0, -1], "further_charges_may_be_stable": true, "transition_levels": [{"charges": "0/-1", "above_valence_band_eV": 0.7, "below_conduction_band_eV": 0.4}], "formation_energy_with_fermi_level_at_valence_band_top_eV": {"0": 3.45, "-1": 4.15, "-2": 5.27, "-3": 7.01}, "formation_energy_with_fermi_level_in_mid_gap_eV": 3.45, "growth_for_these_energies": {"favours_the_defect": "most", "chemical_potentials_from_elements_at_0_K_eV": {"Si": 0.0}, "in_equilibrium_with": ["elemental Si"]}, "capture_of_a_carrier": {"charge_before": -1, "captures": "hole", "zero_phonon_line_eV": 0.7, "relaxation_energy_eV": 0.23, "mean_phonon_energy_meV": 19, "huang_rhys_factor": 11.7, "classical_barrier_to_nonradiative_capture_eV": 0.25, "emission_peak_if_radiative_eV": 0.47, "emission_width_at_300_K_eV": 0.26}}, "ground_state": {"method": "r²SCAN", "program": "our DFT code", "energy_above_hull_meV_per_atom": 5, "magnetic_order": "none"}, "notes_on_the_results": {"notes": ["Aligned by the mean electrostatic potential, HSE06's valence-band top lies 0.24 eV below r²SCAN's, and its conduction-band bottom 0.10 eV above r²SCAN's, whose gap is 0.76 eV with the supercell's settings. Unless it is said below, a deep level stays put while those edges move, so its depth changes by that edge's shift.", "It isn't clear whether one of its orbitals shifts with a band edge from r²SCAN to HSE06, which leaves its donor level (between 0.76 and 1.10 eV below the conduction-band bottom) unsettled.", "At a charge of 0, with two unpaired electrons and 46% of the atoms' spin on one Ge and one Si, its 2 nearest Si (at first 2.35 Å away) move about 0.05 Å inwards, and its 2 nearest Ge (at first 2.39 Å away) move about 0.25 Å inwards. At a charge of −1, with one unpaired electron and 37% of the atoms' spin on one Si, its 2 nearest Si (at first 2.35 Å away) move about 0.15 Å inwards, and its 2 nearest Ge (at first 2.39 Å away) move about 0.35 Å inwards.", "These energies put the crystal 5 meV per atom above its competing phases of other formulas, which is within the functional's error, so it is taken as level with them, which narrows the chemical potentials' range or fixes them.", "At a charge of −1 the defect can capture a hole from the valence-band top, which frees 0.70 eV. The atoms then move, by 3.4 amu^½ Å in mass-weighted distance, and give 0.23 eV to phonons, so the emission peaks at 0.47 eV. By the forces that set off that motion, the phonons' mean energy is 19 meV, and so the Huang–Rhys factor is 12. That makes the band 0.16 eV wide at half its height in the cold, and 0.26 eV at 300 K. The two states' parabolas cross 0.25 eV up, which is the classical barrier to capture without light. Any error in HSE06's gap passes into these energies. Stiff modes rule the phonons' mean energy, so the Huang–Rhys factor is a lower bound. In our tests in GaN, this method's emission peaks were 0.15 to 0.9 eV too low.", "The spin isn't settled, since with no unpaired electrons the charge of 0 lies only about 0.01 eV higher than with two; and with three unpaired electrons the charge of −1 lies only about 0.05 eV higher than with one.", "These numbers aren't settled, and are only for information. With the Fermi level at the valence-band top, the formation energy came out at 4.05 eV at a charge of +2, 3.59 eV at +1 and 9.11 eV at −4.", "At a charge of −3, where it isn't stable, the last carriers may be the band's own, which only so small a cell holds near the defect. The size correction reaches 1.7 eV, so the energy at a charge of −3 is less sure. Each charge's spin was chosen at a k-point that splits degenerate levels, and in PBEsol unless another came close there, so a higher one may be the true one.", "The remaining notes are on the crystal's structure and ground state.", "At its size, the gap in r²SCAN is typically 20 to 40% too narrow, by our tests, and can be under half the real one."], "on_the_method": {"known_error": "This sort of defect wasn't checked systematically, but donors' levels deeper than 0.1 eV were 0.4 eV from measured ones on average, and anion vacancies' 0.6 eV; formation energies were 0.5 eV off for Schottky and Frenkel pairs, nearly all in halides, and a like calculation of neutral oxygen vacancies was 0.8 eV off."}}, "run_times": {"this_property": ["Our DFT code, r²SCAN single point (32 atoms, 18 k-points): 2.0 min on 4 vCPUs (AMD EPYC 7R43).", "Our DFT code, HSE06 single point with band energies (32 atoms, 18 k-points, bands at 7 k-points): 9.7 min on 32 vCPUs (AMD EPYC).", "Our DFT code, r²SCAN single point with band energies (32 atoms, 40 k-points, bands at 4 k-points): 44 s on 4 vCPUs (AMD EPYC 9R45).", "Our DFT code, r²SCAN DFPT Γ-point phonons, permittivity and Born charges with their ground state (32 atoms, 40 k-points, 105-point k-mesh for the density and further k-points of its own for the field's response): 8.2 min on 16 vCPUs (AMD EPYC).", "pydefect, finite-size charge corrections, 29 runs: 2 to 3 s each on 4 vCPUs, summing to 59 s.", "Its runs, timed or not, include those on the perfect crystal, and any on an element, but not those behind its hull of competing phases."]}}